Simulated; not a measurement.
{"formula": "InAl2Sb3", "space_group": "Cc", "property": "band gap under pressure", "method": {"name": "r²SCAN+rVV10, from cells of slightly less and more volume with the shape and atoms relaxed, at 0 K", "program": "dft", "known_error": "In our tests of r²SCAN on nine mostly stiff crystals without moments, the gap's dE/d ln V was on average 1.0 eV from the measured one and its dE/dP 7 meV per GPa, though a soft crystal's error per GPa can be many times that."}, "notes": ["The slopes leave out spin–orbit coupling, which can change them.", "The remaining notes are on the crystal's structure and ground state.", "The gap in r²SCAN+rVV10 is typically 20 to 30% too narrow, by our tests.", "With spin–orbit coupling a gap in r²SCAN+rVV10 is usually too narrow, so it needn't be nearer the real one than the gap without."], "values": {"gap_slope_with_pressure_meV_per_GPa": null, "gap_slope_with_log_volume_eV": null, "least_direct_gap_slope_with_log_volume_eV": -2.95, "hydrostatic_bulk_modulus_GPa": 53.6}, "structure": {"cell": {"a": 7.675, "b": 13.309, "c": 7.672, "beta": 109.29}, "sites": [["In", "4a", 0, 0.0854, 0], ["Al", "4a", 0.0004, 0.253, 0.5007], ["Al", "4a", 0.0006, 0.4171, 1.0001], ["Sb", "4a", 0.1111, 0.4177, 0.3687], ["Sb", "4a", 0.1312, 0.2583, 0.8703], ["Sb", "4a", 0.1344, 0.091, 0.3869]], "relaxed_in": "r²SCAN+rVV10", "starting_structure": "a calculated one from the Alexandria database"}, "ground_state": {"method": "r²SCAN+rVV10", "program": "dft", "energy_above_hull_meV_per_atom": 2, "band_gap_eV": 1.33, "band_gap_with_spin_orbit_eV": 1.12, "magnetic_order": "none"}, "notes_on_the_results": {"notes": ["With 2% less and more volume (steps of 0.02 in ln V), and the shape and atoms relaxed, the pressure changes by +1.12 and −1.02 GPa, which is a bulk modulus of 53.6 GPa. Each 1% of volume changes a by 0.33%, b by 0.34% and c by 0.33%, and the angles too.", "The r²SCAN+rVV10 gap changes by +17 meV when squeezed and by −62 meV when stretched. Those make no single slope, as the bottom of the conduction bands moves to another k-point when squeezed. The squeezed side alone gives a dE/d ln V of −0.85 eV and the stretched side −3.10, and neither counts as a result.", "The least direct gap changes by +56 meV when squeezed and by −62 meV when stretched, so its dE/d ln V is −2.95 eV and its dE/dP is 55.0 meV per GPa."]}, "run_times": {"this_property": ["r²SCAN+rVV10 relaxation in a fixed cell, 7 runs (12 atoms, 5×5×5 k-mesh): from 33 s (3 steps) to 2.0 min (4 steps) on 16 vCPUs, summing to 6.4 min.", "r²SCAN+rVV10 single point with band energies, 3 runs (12 atoms, 3×3×3 k-mesh): from 10 s to 19 s (both of those: bands at 43 k-points) on 16 vCPUs, summing to 40 s.", "Together these used 1.9 vCPU-hours."]}}